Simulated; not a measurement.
{"formula": "NaAl11O17", "space_group": "P6_3/mmc", "property": "the elastic constants, and the bulk, shear and Young's moduli", "method": {"name": "small strains, starting from the crystal as relaxed in revPBE+D3", "program": "our DFT code", "run_in": "revPBE+D3", "as_run": ["Our DFT code strained the relaxed crystal, in revPBE+D3."], "in_general": "The cell is strained slightly along each independent direction, its atoms are relaxed, and the elastic constants are read from the stresses, in the ground state's own method and magnetic order. The moduli are Hill's means for a dense polycrystal at 0 K. They say how a perfect crystal gives at first, and nothing of when it yields or breaks. Our DFT code, VASP or ABINIT gives the forces and stresses, and our own scripts fit the constants to them. Outside our DFT code they also relax the atoms, and they correct VASP's stress for its cutoff.", "caveats": ["Real β-alumina has extra Na and O, disordered in its conducting planes. This is the ideal NaAl₁₁O₁₇."]}, "notes": ["Our DFT code strained the relaxed crystal, in revPBE+D3."], "structure": {"cell": {"a": 5.619, "c": 22.637}, "sites": [["Na", "2c", "1/3", "2/3", 0.25], ["Al", "2a", 0, 0, 0], ["Al", "4f", "1/3", "2/3", 0.5249], ["Al", "4f", "1/3", "2/3", 0.6754], ["Al", "12k", 0.1672, 0.3344, 0.1069], ["O", "2d", "1/3", "2/3", 0.75], ["O", "4e", 0, 0, 0.1426], ["O", "4f", "1/3", "2/3", 0.0552], ["O", "12k", 0.1572, 0.3144, 0.5499], ["O", "12k", 0.4962, 0.9924, 0.1465]], "relaxed_in": "revPBE+D3", "starting_structure": "a calculated one from the Materials Project"}, "values": {"bulk_modulus_in_GPa": 153, "shear_modulus_in_GPa": 69, "Young's_modulus_in_GPa": 180}, "notes_on_the_results": {"notes": ["Elastic constants in GPa (atoms relaxed under strains of about 1%, x along a and y in the plane of a and b): C₁₁ = 321, C₁₂ = 124, C₁₃ = 64.4, C₃₃ = 255, C₄₄ = 37.4.", "A polycrystal, by Hill's mean: bulk modulus 153 GPa, shear modulus 69.0 GPa, Young's modulus 180 GPa, Poisson's ratio 0.30."]}, "run_times": {"this_calculation": ["Our DFT code, revPBE+D3 relaxation in a fixed cell for the elastic constants, 5 runs (58 atoms, 50 k-points): from 15 s (2 steps) to 70 s (6 steps) on 16 vCPUs, summing to 3.1 min."]}}